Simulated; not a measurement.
{"formula": "Y5Mo2O12", "space_group": "C2", "property": "vacancy", "of": {"defect": "Y vacancy", "site": ["Y", "4c", 0.1864, 0.5042, 0.3231], "charge": 0}, "method": {"name": "r²SCAN+U (U = 2.7 eV on Mo) supercell, relaxed in a fixed cell", "program": "dft"}, "notes": ["Those differ slightly, which adds to the error of any difference between the runs, and can by itself fail a check.", "It is in a ferromagnetic supercell of 114 atoms that repeats every 11.8 Å.", "In the compound the chemical potential of Y is at most its element's, and wherever it is lower, the vacancy costs less by as much.", "Only the neutral defect was calculated, though in a crystal with a gap a charged one may cost less.", "An element's sites are numbered in the order in which the structure lists them.", "The remaining notes are on the crystal's structure and ground state.", "The gap in r²SCAN+U may be too narrow, but a U on Mo or W can also open a gap in a crystal that is really a metal.", "r²SCAN+U can choose the wrong magnetic order, or give one to a crystal that really has none.", "With a U, an order of the d orbitals can distort a crystal far more than it really does."], "structure": {"cell": {"a": 12.268, "b": 5.753, "c": 7.484, "beta": 107.96}, "sites": [["Y", "2a", 0, 0, 0], ["Y", "4c", 0.1864, 0.5042, 0.3231], ["Y", "4c", 0.1949, 0.4998, 0.861], ["Mo", "2b", 0, 0.2381, 0.5], ["Mo", "2b", 0, 0.7938, 0.5], ["O", "4c", 0.0003, 0.0137, 0.2972], ["O", "4c", 0.0004, 0.5124, 0.6831], ["O", "4c", 0.1535, 0.7502, 0.0728], ["O", "4c", 0.1562, 0.2539, 0.0774], ["O", "4c", 0.1589, 0.7503, 0.5816], ["O", "4c", 0.1684, 0.2654, 0.5835]], "relaxed_in": "r²SCAN+U (U = 2.7 eV on Mo)", "starting_structure": "a measured one from the Crystallography Open Database"}, "values": {"formation_energy_with_its_atom_put_in_its_element_eV": 8.65, "element_as": "hcp Y (space group P6_3/mmc, ferromagnetic in r²SCAN, unlike the real metal; the moments lower that metal by about 40 meV per Y atom)", "change_of_net_moment_muB": -3.0}, "ground_state": {"method": "r²SCAN+U", "program": "dft", "energy_above_hull_meV_per_atom": 0, "magnetic_order": "ferromagnetic"}, "notes_on_the_results": {"notes": ["Of the sites that DFT relaxed, the cheapest is Y2.", "Relaxing moves the nearest atoms: 7 O by 0.06 to 0.37 Å outwards.", "The crystal's gap in r²SCAN+U is 1.25 eV, and the vacancy leaves no level deep in it, and no free electrons or holes. Its empty levels lie down to about 0.2 eV under the conduction band.", "If Y's charge in the crystal is +3, as was assumed, its vacancy leaves three holes. A U can hold them on single atoms, so relaxations were started with them on chosen atoms, and with none chosen. In the lowest, they go mainly to 1 Mo at 3.3 Å, 1 Mo at 3.9 Å and 1 Mo at 6.1 Å from the empty site. The moment within those atoms' spheres is 0.0 to 0.3 μB, against 0.7 in the crystal. Every start ended in that state. No start put a lone hole on a single anion. Other placements may be lower.", "The vacancy is set against the supercell relaxed without it, which lies 0.04 eV under the undistorted crystal. A learned potential (PET-OMat) gave DFT its first guesses, and found no other low minimum by pushing the atoms around this vacancy. Two further starting structures for DFT, on one of the sites, had a new bond between two of the vacancy's anions. Those gave no clearly lower form. Also relaxed: Y2 from a starting structure with bonded anions, 0.69 eV higher (its largest move is O's 0.35 Å); Y3, 0.82 eV higher (its largest move is O's 0.34 Å). A further site was relaxed only with that potential, which puts Y1 higher, though it can misrank them.", "The remaining notes are on the crystal's structure and ground state.", "The crystal's relaxation began in space group C2/m with 19 atoms in the primitive cell, and didn't keep that symmetry."]}, "run_times": {"this_property": ["The learned potential PET-OMat, relaxations of a supercell with a vacancy (113 atoms, 3 defect positions): 3.4 min on 16 vCPUs (AMD EPYC).", "r²SCAN+U relaxation in a fixed cell, 13 runs (9 k-points, spin-polarised): from 11 min (114 atoms, 15 steps) to 46 min (113 atoms, 26 steps) on 16 vCPUs (AMD EPYC), summing to 5.0 h.", "r²SCAN+U single point, 5 runs (spin-polarised): from 16 s (19 atoms, 54 k-points) to 5.3 min (113 atoms, 12 k-points) on 16 vCPUs (AMD EPYC), summing to 14 min.", "r²SCAN+U relaxation in a fixed cell, with its SCF unconverged, 2 runs (113 atoms, 9 k-points, spin-polarised): 23 min and 54 min (1 step) on 16 vCPUs (AMD EPYC).", "r²SCAN+U relaxation in a fixed cell, 2 runs (113 atoms, 9 k-points, spin-polarised): 3.1 h (13 steps) and 3.7 h (18 steps) on 32 vCPUs (AMD EPYC).", "Together these used 322 vCPU-hours.", "Its runs, timed or not, include those on the perfect crystal, but not any shared ones behind its element's energy."]}}